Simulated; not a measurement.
{"series": "Hdmpd* (Hdmpd is 2,4-dimethyl-1,3-pentadiene, C7H12), on the clean faces of conductors", "what_changes": "the face", "about": "These values are gathered from the members' own records, and the series may have further members that aren't given here. A pair of members is compared in the methods that have both. The methods disagree on it if two put it in opposite orders, each by more than any stated margin, and it's otherwise too close to tell if one is within that margin. Signs are counted likewise. A percentage is null where the mean size is within the margin. Agreement between methods doesn't show that they're right.", "quantities": [{"quantity": "the energy of Hdmpd(g) → Hdmpd*, in eV", "methods_and_checks": ["Plane-wave PAW DFT. rev-vdW-DF2 made the structures and vibrations, from starts that learned potentials proposed, and r²SCAN+rVV10, optB88-vdW and RPBE are single points on those structures. optB88-vdW is close kin to rev-vdW-DF2, so their agreement shows little, and RPBE has no dispersion, so it binds large fragments too weakly. A star marks what is adsorbed. Each fragment is alone in its cell on a clean face, where a film that grows is crowded and rough. Energies are electronic, with no zero-point energy unless they say so. Against 9 binding energies of H, O and small molecules on Ru, Rh and Ir, derived from measurements, the mean absolute error was 0.33 eV (29% of the mean size) in rev-vdW-DF2, 0.49 (43%) in r²SCAN+rVV10, 0.33 (29%) in optB88-vdW and 0.29 (25%) in RPBE. In rev-vdW-DF2, all of them were too strong. RPBE's error is mostly that of NH₃ and two alkanes, which it binds too weakly or not at all. In rev-vdW-DF2, 7 differences between them of over 0.2 eV (0.61 on average) were 25% off, and 100% had the right sign. So rev-vdW-DF2 missed our pass mark (0.2 eV and 25%, with differences under 50% off and 85% right in sign). Trends between faces are barely tested. No measured case had a halogen, a precursor or a large ligand, or was on Mo or a compound."], "members": [{"member": "Ru(0001)", "rev-vdW-DF2": -2.53, "r²SCAN+rVV10": -3.0, "optB88-vdW": -2.33, "RPBE": -0.38}, {"member": "Ru(10-11)", "rev-vdW-DF2": -2.76, "r²SCAN+rVV10": -3.2, "optB88-vdW": -2.66, "RPBE": -0.79}, {"member": "Ru(10-15)", "rev-vdW-DF2": -3.23, "r²SCAN+rVV10": -3.68, "optB88-vdW": -3.18, "RPBE": -1.56}], "agreement": {"margin": 0.05, "all methods but RPBE": {"on_each_member's_sign": {"agree": 3, "disagree": 0}, "on_each_pair's_order": {"agree": 3, "disagree": 0}}, "all methods": {"on_each_member's_sign": {"agree": 3, "disagree": 0}, "on_each_pair's_order": {"agree": 3, "disagree": 0}}, "r²SCAN+rVV10 against rev-vdW-DF2": {"on_each_member's_sign": {"agree": 3, "disagree": 0}, "on_each_pair's_order": {"agree": 3, "disagree": 0}, "mean_difference": -0.453, "mean_absolute_difference_as_percent_of_the_mean_size": 16.0, "mean_absolute_difference_in_changes_between_members_as_percent_of_their_mean_size": 4.3}, "optB88-vdW against rev-vdW-DF2": {"on_each_member's_sign": {"agree": 3, "disagree": 0}, "on_each_pair's_order": {"agree": 3, "disagree": 0}, "mean_difference": 0.117, "mean_absolute_difference_as_percent_of_the_mean_size": 4.1, "mean_absolute_difference_in_changes_between_members_as_percent_of_their_mean_size": 21.4}, "RPBE against rev-vdW-DF2": {"on_each_member's_sign": {"agree": 3, "disagree": 0}, "on_each_pair's_order": {"agree": 3, "disagree": 0}, "mean_difference": 1.93, "mean_absolute_difference_as_percent_of_the_mean_size": 68.0, "mean_absolute_difference_in_changes_between_members_as_percent_of_their_mean_size": 68.6}}}]}